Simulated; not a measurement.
{"formula": "Sr3TiGe2O9", "space_group": "P-3m1", "property": "refractive index and optical absorption", "method": {"name": "r²SCAN by independent particles, moved to HSE06's gap, without excitons, local fields, phonons or spin–orbit coupling", "program": "dft", "known_error": "In our tests on 54 crystals with direct gaps over 1.2 eV, it missed the refractive index measured below the gap by 3% on average, while Abbe numbers were about a quarter too high, and absorption near the edge was often only half the measured."}, "notes": ["The onsets share the error of HSE06's gap. In our tests on 35 oxides of early transition metals to which it gave over 4 eV, HSE06's gap was always wider than the measured one, mostly an edge of absorption, by 1.0 eV on average.", "Coordinates of k are in the reciprocal axes of the conventional cell.", "The remaining notes are on the crystal's structure and ground state.", "In a wide-gap oxide of Ti, V, Nb, Ta, Mo or W, the gap in r²SCAN is typically 0 to 15% below the measured edge of absorption, by our tests."], "values": {"refractive_index_at_long_wavelengths": 2.04, "electronic_permittivity": 4.14, "refractive_index_at_589_nm": 2.08, "birefringence_at_long_wavelengths": 0.001, "birefringence_at_589_nm": 0.002, "abbe_number": 30, "onset_of_direct_absorption_at_1_per_μm_eV": 4.59, "onset_above_band_gap_eV": 0.39, "onset_of_direct_absorption_at_10_per_μm_eV": 4.8, "direct_absorption_at_589_nm_per_μm": 0, "efficiency_of_an_ideal_solar_cell_0.5_μm_thick_by_direct_absorption_percent": 0.0}, "structure": {"cell": {"a": 5.425, "c": 6.646}, "sites": [["Sr", "1a", 0, 0, 0], ["Sr", "2d", "1/3", "2/3", 0.3303], ["Ti", "1b", 0, 0, 0.5], ["Ge", "2d", "1/3", "2/3", 0.8346], ["O", "3e", 0.5, 0, 0], ["O", "6i", 0.1695, 0.8305, 0.6703]], "relaxed_in": "r²SCAN", "starting_structure": "a calculated one from the Alexandria database"}, "ground_state": {"method": "r²SCAN", "program": "dft", "energy_above_hull_meV_per_atom": 31, "magnetic_order": "none"}, "notes_on_the_results": {"notes": ["Every transition is moved up by 1.20 eV, which makes the least direct gap 4.50 eV, as in HSE06. The band gap in HSE06 is 4.20 eV, and without phonons nothing is absorbed between the two.", "The transition across r²SCAN's least direct gap, at a point near k = (0, 0, 0.14), is forbidden or nearly so: its Kane energy 2|p|²/m is under 0.01 eV. The first transition at that point whose mean Kane energy is 1 eV or more lies 0.19 eV higher.", "The polarisations' onsets lie close together: their spread, from where one reaches 1 per μm to where all do, is 0.06 eV.", "Up to 11 eV, the mean ε₂, smoothed by 0.1 eV, has peaks of 5.5 at 5.7 eV, 3.6 at 6.5 eV, 2.3 at 8.1 eV and 5.9 at 10.5 eV."]}, "run_times": {"this_property": ["HSE06 single point with band energies (15 atoms, 36 k-points, bands at 4 k-points): 15 s on 16 vCPUs (AMD EPYC).", "r²SCAN single point with independent-particle optics (15 atoms, 5×5×5 k-mesh, 122 bands, k·p interpolation between the k-points): 42 s on 4 vCPUs (AMD EPYC).", "r²SCAN single point with independent-particle optics (15 atoms, 5×5×5 k-mesh, 1 k-point for the optics, 43 empty bands): 13 s on 4 vCPUs (AMD EPYC).", "Together these used 7.7 vCPU-minutes."]}}